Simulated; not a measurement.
{"material": "amorphous Ge₀.₇Si₀.₃O₂ on monolayer WS₂", "family": "amorphous insulators on monolayer channels", "design": {"channel": "WS2", "host": "Ge", "guest": "Si", "share": 0.3, "nitrogen": 0}, "what": "one periodic stack of amorphous Ge₀.₇Si₀.₃O₂ and monolayer WS₂, with two interfaces", "formula": "W12Ge30H8O90S24Si13", "method": "A stack is periodic, with one perfect trigonal prismatic sheet of 12 formula units between the two faces of a film of the insulator. The film was melted and quenched alone by the learned potential PET-MAD, with every mass set to 25 u, and four hydrogens on each face, which extra anions balance (two H₂O in an oxide). Restraints kept it within 21 Å, the anions apart, and each hydrogen on an anion near its face. That potential, with D3's dispersion, laid the sheet on the film and set the stack's height. Then r²SCAN+rVV10 relaxed its atoms for up to about eight steps at Γ, and r²SCAN at one other k-point lined up the sheet and the film's middle by the potentials at their atoms. The insulator's edges are medians over 6 cells of the glass alone, which PET-MAD quenched and r²SCAN relaxed. They are from PBE0 with 1/ε∞ of exact exchange, in one snapshot of PET-MAD's zero-point and 300 K vibrations. The sheet is cut from the 2H crystal, as r²SCAN+rVV10 relaxes that. Its edges are the free sheet's in HSE06, each moved as spin–orbit coupling moves r²SCAN's. The code is our DFT code, but for the crystal, the spin–orbit shifts and the glass's ε∞, which are VASP's.", "check_against_measurements": {"summary": "This method failed its check, against 20 barriers for holes by photoemission on MoS₂ and WS₂ of one or more layers. A change of insulator was 1.31 eV off (root mean square), where 0.5 was allowed and predicting no change gives 1.28. The values were 1.0 eV off, and the worst, one each of TiO₂ and ZnO, 2.5 eV. Three changes of channel on silica were 0.95 eV off, against 0.57. Six conduction edges by internal photoemission were from 0.4 eV too low to 1.4 eV too high. These figures are from before hydrogen was tethered to the anions in the melt. The channel's gap, which the barrier for electrons subtracts, is unchecked, as are the density, the permittivity and the bonds.", "properties": {}}, "caveats": ["The barriers rest on the dipoles of the film's faces, which the potential and the assumed amount of hydrogen set, and the standard errors leave that out. The potential feels no long-range field, and nothing keeps a film unpolarised. So a stack's barriers are for the film's middle, between faces whose own can differ by 2 eV. An insulator that is grown on a sheet may meet it quite differently, and its screening of the sheet's gap isn't included.", "A stack has a gap if r²SCAN gives it over 0.3 eV at its one k-point. The others are averaged in, and the mean is unsound if they are the majority.", "By our own rule, a cell is partly crystallised if its cations' strongest Bragg peak is over half a perfect crystal's. Glassy ones have 0.15 to 0.4 of it, and some lie between.", "The hybrid's gaps of these glasses can miss those of real films by about 2 eV either way. Silica's is 9.9 eV against a measured 8.9 (Afanas'ev and Stesmans, 2000).", "The quick quench leaves defects in some films, such as molecules of water, or silicon with under four anions."], "this_stack": {"electron_barrier_ev": 1.541, "hole_barrier_ev": 3.815, "r2scan_gap_at_one_k_point_ev": 0.044}, "mean_of_all_stacks": {"electron_barrier_ev": 1.052, "hole_barrier_ev": 4.305, "percent_with_a_gap": 81.25}, "partly_crystallised": false, "strongest_bragg_peak_of_the_cations": 0.19, "closest_pair_across_without_hydrogen": {"atoms": "S–O", "angstrom": 3.0}, "hydrogens_on_no_anion": 0, "oxygens_with_two_or_more_hydrogens": 0, "silicons_with_under_four_anions": 0, "quench_ps": 15.0, "structure_from_learned_potential": {"lattice_angstrom": [[10.97, 0.0, 0.0], [-5.485, 9.5, 0.0], [0.0, 0.0, 28.346]], "sites_fractional": [["W", 0.1858, 0.6874, 0.0607], ["S", 0.8519, 0.3543, 0.0058], ["S", 0.853, 0.3542, 0.1157], ["W", 0.3524, 0.0212, 0.0607], ["S", 0.0194, 0.6869, 0.0054], ["S", 0.0186, 0.6876, 0.1153], ["W", 0.1874, 0.1882, 0.0605], ["S", 0.8528, 0.8541, 0.0049], ["S", 0.8546, 0.8564, 0.1145], ["W", 0.353, 0.5213, 0.0609], ["S", 0.0213, 0.1876, 0.0059], ["S", 0.0202, 0.1885, 0.1149], ["W", 0.5194, 0.8546, 0.0607], ["S", 0.1862, 0.521, 0.0055], ["S", 0.1853, 0.5209, 0.1158], ["W", 0.5194, 0.3543, 0.0609], ["S", 0.1869, 0.0215, 0.0051], ["S", 0.1857, 0.0214, 0.1153], ["W", 0.6865, 0.6883, 0.0605], ["S", 0.3541, 0.3553, 0.0058], ["S", 0.3532, 0.3546, 0.1161], ["W", 0.8531, 0.0214, 0.0601], ["S", 0.5196, 0.6879, 0.0056], ["S", 0.5199, 0.6887, 0.1156], ["W", 0.6858, 0.1873, 0.0609], ["S", 0.3523, 0.8544, 0.0057], ["S", 0.3517, 0.8545, 0.1158], ["W", 0.8525, 0.5208, 0.0607], ["S", 0.5196, 0.1879, 0.0057], ["S", 0.5191, 0.1876, 0.1159], ["W", 0.02, 0.8547, 0.0601], ["S", 0.6859, 0.521, 0.0061], ["S", 0.6867, 0.522, 0.1158], ["W", 0.0198, 0.3546, 0.0603], ["S", 0.6861, 0.0215, 0.0054], ["S", 0.687, 0.0211, 0.1157], ["O", 0.4892, 0.9959, 0.6485], ["O", 0.7809, 0.3442, 0.8602], ["O", 0.6635, 0.2319, 0.6924], ["O", 0.673, 0.6738, 0.3904], ["O", 0.9049, 0.6231, 0.5286], ["Ge", 0.2656, 0.385, 0.6181], ["O", 0.7726, 0.0275, 0.6416], ["O", 0.5925, 0.2664, 0.5141], ["O", 0.5253, 0.2306, 0.6119], ["O", 0.1222, 0.6452, 0.2479], ["Ge", 0.1657, 0.5863, 0.3002], ["Ge", 0.9352, 0.5617, 0.5802], ["Ge", 0.5145, 0.8129, 0.2948], ["Si", 0.2971, 0.2138, 0.6963], ["Ge", 0.2046, 0.5476, 0.7105], ["O", 0.2127, 0.8677, 0.6585], ["O", 0.9447, 0.2583, 0.9164], ["Ge", 0.8734, 0.1512, 0.5021], ["O", 0.9363, 0.5573, 0.4376], ["O", 0.8971, 0.1572, 0.288], ["O", 0.0549, 0.6224, 0.3358], ["O", 0.4603, 0.3916, 0.815], ["Ge", 0.6072, 0.34, 0.4582], ["O", 0.9382, 0.7892, 0.4613], ["O", 0.6664, 0.0808, 0.8613], ["O", 0.4361, 0.6216, 0.4313], ["Si", 0.8676, 0.6238, 0.4733], ["Ge", 0.0113, 0.9391, 0.7357], ["Ge", 0.3641, 0.2841, 0.3868], ["O", 0.847, 0.0378, 0.5496], ["Ge", 0.2337, 0.0694, 0.2954], ["Si", 0.5203, 0.1531, 0.661], ["Si", 0.9594, 0.2747, 0.3295], ["O", 0.5857, 0.1961, 0.7824], ["O", 0.4014, 0.1504, 0.6951], ["O", 0.104, 0.4058, 0.3086], ["O", 0.7969, 0.3979, 0.5952], ["O", 0.7304, 0.7073, 0.1968], ["O", 0.4752, 0.4268, 0.354], ["Si", 0.6894, 0.3104, 0.7427], ["Ge", 0.9229, 0.8796, 0.8506], ["O", 0.5653, 0.6873, 0.6659], ["Si", 0.7163, 0.3348, 0.3585], ["Ge", 0.3363, 0.8719, 0.6191], ["O", 0.6752, 0.8664, 0.4563], ["O", 0.6063, 0.8345, 0.5792], ["O", 0.0757, 0.0165, 0.4116], ["O", 0.7343, 0.1198, 0.4658], ["O", 0.9263, 0.324, 0.5211], ["Ge", 0.05, 0.7577, 0.2563], ["Ge", 0.5351, 0.7375, 0.721], ["O", 0.9681, 0.9484, 0.794], ["O", 0.6784, 0.2863, 0.4132], ["Ge", 0.9575, 0.2964, 0.7611], ["O", 0.3467, 0.6628, 0.3054], ["O", 0.0721, 0.9176, 0.8842], ["O", 0.4726, 0.9457, 0.2829], ["Ge", 0.519, 0.4615, 0.7594], ["O", 0.1333, 0.4256, 0.757], ["O", 0.8793, 0.903, 0.2834], ["Si", 0.7224, 0.0014, 0.5872], ["O", 0.2679, 0.2405, 0.6422], ["O", 0.6596, 0.4412, 0.7413], ["O", 0.699, 0.522, 0.4678], ["O", 0.1295, 0.3176, 0.578], ["Ge", 0.7478, 0.7399, 0.2593], ["Si", 0.5977, 0.9628, 0.4581], ["O", 0.0899, 0.8563, 0.2023], ["O", 0.2989, 0.1332, 0.3519], ["Si", 0.9566, 0.0619, 0.2647], ["O", 0.8561, 0.334, 0.3426], ["Ge", 0.0727, 0.641, 0.3965], ["O", 0.5714, 0.6397, 0.762], ["O", 0.3598, 0.6966, 0.7296], ["O", 0.4723, 0.2033, 0.8714], ["O", 0.4938, 0.9604, 0.5003], ["Ge", 0.6523, 0.2573, 0.569], ["Ge", 0.0995, 0.4274, 0.5406], ["O", 0.2899, 0.9073, 0.565], ["O", 0.0712, 0.5806, 0.695], ["O", 0.3787, 0.1313, 0.2571], ["O", 0.1488, 0.8869, 0.2991], ["O", 0.375, 0.3664, 0.7228], ["O", 0.8966, 0.1614, 0.7202], ["O", 0.6148, 0.8059, 0.2485], ["O", 0.3436, 0.7172, 0.6222], ["O", 0.8699, 0.6661, 0.2615], ["O", 0.4193, 0.5213, 0.5908], ["O", 0.7397, 0.4923, 0.3542], ["O", 0.3077, 0.3038, 0.8919], ["O", 0.8516, 0.3726, 0.758], ["Si", 0.4614, 0.3488, 0.8691], ["O", 0.5003, 0.8957, 0.4125], ["Ge", 0.7849, 0.5735, 0.8989], ["O", 0.9609, 0.1879, 0.3757], ["O", 0.2238, 0.4558, 0.6654], ["O", 0.8794, 0.9212, 0.6979], ["O", 0.9502, 0.2288, 0.8178], ["Ge", 0.5272, 0.1208, 0.2743], ["Ge", 0.5822, 0.7705, 0.4035], ["O", 0.8472, 0.9717, 0.8788], ["Ge", 0.3133, 0.8909, 0.5044], ["Ge", 0.8471, 0.2227, 0.8651], ["O", 0.65, 0.9188, 0.7265], ["O", 0.9313, 0.0642, 0.2073], ["Ge", 0.6105, 0.2005, 0.843], ["Ge", 0.0666, 0.1691, 0.4166], ["O", 0.6667, 0.1072, 0.5731], ["Si", 0.6348, 0.5578, 0.3498], ["O", 0.0212, 0.1673, 0.475], ["O", 0.615, 0.8377, 0.3447], ["O", 0.6303, 0.6097, 0.2973], ["O", 0.2298, 0.3134, 0.405], ["O", 0.1719, 0.559, 0.4053], ["Ge", 0.4873, 0.6924, 0.6127], ["Si", 0.7972, 0.0092, 0.6963], ["Ge", 0.2836, 0.6041, 0.454], ["O", 0.0143, 0.7837, 0.7268], ["O", 0.9427, 0.6689, 0.6274], ["O", 0.1245, 0.1324, 0.2749], ["O", 0.8024, 0.7002, 0.8537], ["Ge", 0.0561, 0.7226, 0.6758], ["O", 0.2384, 0.7178, 0.4845], ["O", 0.5927, 0.4703, 0.8976], ["O", 0.2278, 0.4741, 0.4978], ["O", 0.6487, 0.1885, 0.2271], ["O", 0.1591, 0.1036, 0.7254], ["O", 0.5911, 0.2253, 0.3247], ["O", 0.2175, 0.9647, 0.4806], ["O", 0.1427, 0.8207, 0.4033], ["Si", 0.0931, 0.9, 0.4402], ["O", 0.0932, 0.5594, 0.5743], ["O", 0.4328, 0.2703, 0.4412], ["H", 0.8401, 0.0538, 0.2013], ["H", 0.7015, 0.2897, 0.2287], ["H", 0.0052, 0.857, 0.1936], ["H", 0.6584, 0.73, 0.1887], ["H", 0.9719, 0.1876, 0.9206], ["H", 0.75, 0.9337, 0.8697], ["H", 0.2498, 0.3253, 0.872], ["H", 0.1518, 0.0091, 0.8774]]}, "structure_after_r2scan": {"lattice_angstrom": [[10.97, 0.0, 0.0], [-5.485, 9.5, 0.0], [0.0, 0.0, 28.346]], "sites_fractional": [["W", 0.2295, 0.72, 0.0572], ["S", 0.8956, 0.3865, 0.002], ["S", 0.8961, 0.3866, 0.1128], ["W", 0.3956, 0.0535, 0.0575], ["S", 0.0625, 0.7195, 0.0018], ["S", 0.0628, 0.7193, 0.1123], ["W", 0.2305, 0.2201, 0.0578], ["S", 0.8959, 0.8867, 0.002], ["S", 0.8964, 0.8863, 0.1124], ["W", 0.3951, 0.5528, 0.0574], ["S", 0.0644, 0.2197, 0.0027], ["S", 0.0629, 0.2201, 0.1127], ["W", 0.5617, 0.8864, 0.0574], ["S", 0.2289, 0.5527, 0.0019], ["S", 0.2286, 0.553, 0.1126], ["W", 0.5627, 0.3864, 0.0578], ["S", 0.2296, 0.0537, 0.002], ["S", 0.229, 0.0525, 0.1129], ["W", 0.7297, 0.7205, 0.0576], ["S", 0.3964, 0.3865, 0.0026], ["S", 0.3965, 0.387, 0.1131], ["W", 0.896, 0.0533, 0.0575], ["S", 0.5622, 0.7198, 0.0022], ["S", 0.5614, 0.7198, 0.1121], ["W", 0.7295, 0.2203, 0.0575], ["S", 0.3958, 0.8871, 0.002], ["S", 0.3953, 0.8864, 0.1127], ["W", 0.8959, 0.5533, 0.0574], ["S", 0.5628, 0.2203, 0.0022], ["S", 0.5625, 0.2198, 0.1129], ["W", 0.0628, 0.8861, 0.0572], ["S", 0.7292, 0.5539, 0.0029], ["S", 0.7298, 0.5538, 0.113], ["W", 0.0622, 0.386, 0.0573], ["S", 0.7287, 0.0531, 0.0024], ["S", 0.7287, 0.0528, 0.1128], ["O", 0.4724, 0.9765, 0.6499], ["O", 0.7708, 0.3003, 0.8596], ["O", 0.6468, 0.2199, 0.6922], ["O", 0.6808, 0.6781, 0.3882], ["O", 0.8451, 0.5977, 0.5342], ["Ge", 0.265, 0.3888, 0.6227], ["O", 0.7584, 0.0156, 0.6386], ["O", 0.6018, 0.2825, 0.5176], ["O", 0.5138, 0.2135, 0.6125], ["O", 0.1079, 0.6375, 0.2546], ["Ge", 0.1435, 0.5741, 0.3068], ["Ge", 0.9025, 0.5459, 0.5826], ["Ge", 0.4828, 0.8058, 0.3024], ["Si", 0.2865, 0.2036, 0.6979], ["Ge", 0.2022, 0.5476, 0.7127], ["O", 0.1848, 0.8505, 0.64], ["O", 0.912, 0.2024, 0.9129], ["Ge", 0.8796, 0.154, 0.5024], ["O", 0.9207, 0.5418, 0.4482], ["O", 0.881, 0.1497, 0.2869], ["O", 0.0298, 0.6001, 0.344], ["O", 0.4751, 0.4065, 0.8177], ["Ge", 0.5871, 0.3282, 0.4606], ["O", 0.9141, 0.7741, 0.4646], ["O", 0.626, 0.0389, 0.8525], ["O", 0.419, 0.5979, 0.4324], ["Si", 0.8383, 0.608, 0.4774], ["Ge", 0.0029, 0.9308, 0.733], ["Ge", 0.3537, 0.269, 0.3907], ["O", 0.8456, 0.034, 0.548], ["Ge", 0.2169, 0.0544, 0.3015], ["Si", 0.5031, 0.1344, 0.662], ["Si", 0.9434, 0.2588, 0.3309], ["O", 0.5736, 0.1956, 0.7805], ["O", 0.3766, 0.1251, 0.6933], ["O", 0.0871, 0.3944, 0.3118], ["O", 0.7944, 0.3704, 0.5977], ["O", 0.7103, 0.7227, 0.2012], ["O", 0.4763, 0.4218, 0.3642], ["Si", 0.6812, 0.3056, 0.7415], ["Ge", 0.9007, 0.8734, 0.8485], ["O", 0.5648, 0.702, 0.6639], ["Si", 0.7025, 0.3227, 0.3606], ["Ge", 0.3326, 0.865, 0.6126], ["O", 0.6239, 0.8607, 0.4543], ["O", 0.6038, 0.8213, 0.574], ["O", 0.0538, 0.9962, 0.412], ["O", 0.7536, 0.1274, 0.4607], ["O", 0.9253, 0.3226, 0.5222], ["Ge", 0.0385, 0.7534, 0.259], ["Ge", 0.5261, 0.7382, 0.7201], ["O", 0.9571, 0.9246, 0.7916], ["O", 0.6523, 0.271, 0.4145], ["Ge", 0.9446, 0.2825, 0.7589], ["O", 0.3238, 0.654, 0.3176], ["O", 0.0414, 0.9526, 0.8883], ["O", 0.4394, 0.936, 0.2933], ["Ge", 0.519, 0.4597, 0.7598], ["O", 0.1203, 0.4171, 0.7558], ["O", 0.8572, 0.8933, 0.2905], ["Si", 0.7144, 0.9881, 0.5838], ["O", 0.2557, 0.2371, 0.6446], ["O", 0.6594, 0.4419, 0.7393], ["O", 0.6734, 0.5132, 0.4626], ["O", 0.1121, 0.3361, 0.5908], ["Ge", 0.7355, 0.7322, 0.2631], ["Si", 0.603, 0.9972, 0.4451], ["O", 0.0954, 0.8604, 0.2076], ["O", 0.2965, 0.1182, 0.3568], ["Si", 0.9434, 0.0501, 0.2691], ["O", 0.8386, 0.3121, 0.3479], ["Ge", 0.0506, 0.6193, 0.4044], ["O", 0.563, 0.6359, 0.7588], ["O", 0.3533, 0.7025, 0.7321], ["O", 0.462, 0.1914, 0.8683], ["O", 0.486, 0.0146, 0.4751], ["Ge", 0.6421, 0.2391, 0.5709], ["Ge", 0.0894, 0.4354, 0.5471], ["O", 0.3434, 0.9434, 0.5589], ["O", 0.0745, 0.5772, 0.6883], ["O", 0.3563, 0.1183, 0.2608], ["O", 0.126, 0.872, 0.3059], ["O", 0.3713, 0.3495, 0.7269], ["O", 0.8935, 0.1602, 0.7133], ["O", 0.5926, 0.8001, 0.2611], ["O", 0.3344, 0.7076, 0.6117], ["O", 0.8573, 0.662, 0.2611], ["O", 0.4174, 0.511, 0.5911], ["O", 0.74, 0.4864, 0.3574], ["O", 0.3175, 0.306, 0.8938], ["O", 0.8436, 0.364, 0.7555], ["Si", 0.4674, 0.3441, 0.8697], ["O", 0.5391, 0.9788, 0.3916], ["Ge", 0.7941, 0.5607, 0.8961], ["O", 0.946, 0.1643, 0.3746], ["O", 0.2757, 0.488, 0.6717], ["O", 0.8706, 0.9124, 0.6954], ["O", 0.9276, 0.1947, 0.8117], ["Ge", 0.5063, 0.1109, 0.2771], ["Ge", 0.5718, 0.737, 0.409], ["O", 0.7949, 0.9513, 0.8642], ["Ge", 0.3191, 0.9083, 0.4989], ["Ge", 0.8148, 0.1571, 0.8605], ["O", 0.6476, 0.9188, 0.7264], ["O", 0.9406, 0.0481, 0.2113], ["Ge", 0.597, 0.1808, 0.8406], ["Ge", 0.0558, 0.1553, 0.4159], ["O", 0.6481, 0.0839, 0.5665], ["Si", 0.6317, 0.5453, 0.3513], ["O", 0.026, 0.1668, 0.4752], ["O", 0.5729, 0.8426, 0.3599], ["O", 0.6166, 0.594, 0.2996], ["O", 0.2168, 0.3001, 0.4025], ["O", 0.1524, 0.5405, 0.4148], ["Ge", 0.4824, 0.6856, 0.6099], ["Si", 0.7899, 0.0028, 0.6934], ["Ge", 0.2751, 0.5925, 0.46], ["O", 0.0277, 0.7884, 0.7225], ["O", 0.9053, 0.6422, 0.6322], ["O", 0.1068, 0.1211, 0.2861], ["O", 0.791, 0.6953, 0.8579], ["Ge", 0.0483, 0.7145, 0.671], ["O", 0.2758, 0.7365, 0.4869], ["O", 0.6045, 0.4524, 0.8995], ["O", 0.2267, 0.4776, 0.5076], ["O", 0.6212, 0.157, 0.229], ["O", 0.1451, 0.0999, 0.7267], ["O", 0.5821, 0.2319, 0.3227], ["O", 0.1898, 0.9507, 0.4849], ["O", 0.126, 0.8002, 0.4108], ["Si", 0.07, 0.8833, 0.4435], ["O", 0.0723, 0.5749, 0.5701], ["O", 0.4095, 0.2514, 0.4471], ["H", 0.8471, 0.0109, 0.1986], ["H", 0.7153, 0.2285, 0.2378], ["H", 0.0234, 0.8815, 0.1977], ["H", 0.6319, 0.7388, 0.1975], ["H", 0.9502, 0.1416, 0.919], ["H", 0.6943, 0.8898, 0.8597], ["H", 0.2701, 0.3531, 0.8818], ["H", 0.1279, 0.0259, 0.8745]]}, "definitions": "The barrier for holes is the channel's valence edge less the insulator's, and that for electrons is the insulator's conduction edge less the channel's. By our own rule, the glass's valence edge passes over one filled level for every 20 anions, which in oxides usually puts it 0.2 to 0.7 eV under the highest, and with nitrogen can put it further. Its conduction edge passes over up to as many empty levels that are spread over fewer than ten atoms.", "run_times": ["r²SCAN and HSE06 on the channel in our DFT code, 2 runs (3 to 12 atoms): 22 to 28 s each on 16 vCPUs (AMD EPYC, Intel Xeon).", "melt, quench and vibrations of the glass with PET-MAD, 6 runs (111 atoms): 1,515 to 1,641 s each on 4 vCPUs (AMD EPYC).", "r²SCAN relaxation of the glass in our DFT code, 6 runs (111 atoms): 100 to 684 s each on 16 vCPUs (AMD EPYC).", "levels of the glass in our DFT code, once with HSE06 and twice with dielectric-dependent PBE0, 6 runs (111 atoms): 326 to 715 s each on 16 vCPUs (AMD EPYC, Intel Xeon).", "melt and quench of the film with PET-MAD, 16 runs (141 atoms): 900 to 4,262 s each on 4 vCPUs (AMD EPYC, Intel Xeon).", "relaxation of the sheet on the film with PET-MAD and D3, 16 runs (177 atoms): 357 to 1,102 s each on 4 vCPUs (AMD EPYC, Intel Xeon).", "r²SCAN+rVV10 relaxation of the stack in our DFT code, 16 runs (177 atoms): 71 to 198 s each on 16 vCPUs (AMD EPYC, Intel Xeon)."]}